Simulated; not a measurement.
{"formula": "HfFe6Al6", "space_group": "Immm", "property": "plasma frequency and Fermi velocity", "method": {"name": "r²SCAN", "program": "The DFT code and BoltzTraP2 26.3.1", "known_error": "In our tests on 28 metals, its plasma frequencies missed the measured ones by 13% in the median and were mostly too high, most of all in the magnets Fe and FeSn, at 1.7 and 2.6 times the measured."}, "notes": ["BoltzTraP2 interpolated the bands from 4508 irreducible k-points. The sums over the Fermi surface are at 300 K, without spin–orbit coupling. The plasma frequency is Drude's, unscreened. All electrons are taken to have one mean free path λ, which isn't calculated. Correlations that make electrons heavier are left out.", "These are the figures of the magnetic order that is given, and can change much with that order.", "The remaining notes are on the crystal's structure and ground state.", "r²SCAN can give a metal moments that are too large, or that the real one lacks, and can choose the wrong order."], "values": {"plasma_frequency_eV": 3.19, "rms_fermi_velocity_1e5_m_per_s": 3.59, "resistivity_times_mean_free_path_1e-16_ohm_m2": 19.5, "lowest_plasma_frequency_eV": 2.31, "highest_plasma_frequency_eV": 4.35, "resistivity_times_mean_free_path_along_best_axis_1e-16_ohm_m2": 11.4, "resistivity_times_mean_free_path_along_worst_axis_1e-16_ohm_m2": 31.5, "spin_polarisation_of_current_percent": 6}, "structure": {"cell": {"a": 4.912, "b": 8.469, "c": 8.497}, "sites": [["Hf", "2a", 0, 0, 0], ["Fe", "4h", 0, 0.2611, 0.5], ["Fe", "8k", 0.25, 0.25, 0.25], ["Al", "4g", 0, 0.3353, 0], ["Al", "4i", 0, 0, 0.3439], ["Al", "4j", 0.5, 0, 0.1857]], "relaxed_in": "r²SCAN", "starting_structure": "a calculated one from the Materials Project"}, "ground_state": {"method": "r²SCAN", "program": "dft", "energy_above_hull_meV_per_atom": 0, "magnetic_order": "ferromagnetic"}, "notes_on_the_results": {"notes": ["The plasma frequency is 4.35 eV along b, 2.52 along c and 2.31 along a, with a root mean square of 3.19.", "The resistivity times λ is 11.4 × 10⁻¹⁶ Ω m² along b, 28.9 along c and 31.5 along a, with a harmonic mean of 19.5.", "The mean plasma frequency is 2.32 eV for the majority spin and 2.19 eV for the minority spin, which add in squares. In these sums the two spins have 0.19 and 0.22 states per eV and atom, with root-mean-square velocities of 3.82 and 3.37 × 10⁵ m/s. With one relaxation time, the current's spin polarisation is 6%, in favour of the majority spin."]}, "run_times": {"this_property": ["r²SCAN single point with band energies, 20 runs (13 atoms, 576 k-points, spin-polarised): from 29 s (bands at 89 k-points) to 69 s (bands at 501 k-points) on 16 vCPUs (AMD EPYC), summing to 15 min.", "BoltzTraP2, band interpolation and Boltzmann transport, 4 runs (13 atoms, 13 bands): from 6 s (89 irreducible k-points) to 22 s (1,408 irreducible k-points) on 4 vCPUs (AMD EPYC), summing to 43 s.", "BoltzTraP2, band interpolation and Boltzmann transport (13 atoms, 13 bands, 4,508 irreducible k-points): 62 s on 32 vCPUs (AMD EPYC).", "Together these used 4.7 vCPU-hours."]}}